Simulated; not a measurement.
{"material": "amorphous SiO₂/largely crystalline HfO₂ with an oxide layer of 50% Gd and 50% Sc, at 3.6×10¹⁴ cations/cm²", "family": "thinner and thicker dipole layers between amorphous silica and largely crystalline hafnia", "design": {"dopant": "Gd", "codopant": "Sc", "share": 50, "cations": 4}, "added_cations_1e14_per_cm2": {"Gd": 1.81, "Sc": 1.81}, "method": "Learned potentials made this structure. NEP89 quenched the two films, and PET-MAD relaxed them, and then, with every mass set to 25 u, melted the middle of the stack at 5000 K, held it at 3200 K for 4.5 ps, cooled it to 1400 K in 9 ps and then to 100 K, and relaxed it. r²SCAN in VASP at 420 eV (PAW, Γ point, dipole correction) then relaxed it for up to 12 steps, towards 0.12 eV/Å. Atoms tagged 0 stayed where the potentials put them, and those tagged 2 moved as one body. A threshold shift is the vacuum step of a blank, which is the same stack with a layer of HfO₂, less this stack's. The learned potential is poor for open 4f shells, so it melted Y in place of Gd, and only the DFT relaxation tells the two apart. There Gd is trivalent, with its 4f electrons held in the core, so their levels are left out of the gap. Our DFT code has no PAW file of Eu, Gd or Yb with 4f in the core, so VASP calculated these cells. The undoped ones are our DFT code's. The blank's layer has as many cations as this one. What HSE06 adds to the blank is taken from a blank with eight. No cell was tested for whether bonds still join the silica to the hafnia.", "check_against_measurements": "At this dose the method failed its check. With La, Al and Y, mean shifts from the blank were 0.165 V off, where predicting no shift gives 0.166, though the three came out in the measured order. From the stack with no layer, which wasn't the check's zero, they were 0.05 V off. The measured values were interpolated or scaled from other doses, and the other elements and quantities are unchecked at this one. Measured with Gd alone, in other stacks: about −0.35 V from a cap of unknown dose, though +0.11 V without the gate's silicon overlayer (Caraveo-Frescas et al., Applied Physics Letters, 2012). Measured with Sc alone, in other stacks: −0.05 V for a whole film of its oxide, with fixed charge taken out (Adachi et al., ECS Transactions 11(4), 157, 2007).", "limits": "There is no silicon channel, gate metal or fixed charge, and the layer was put at the interface by hand. The potentials have no explicit long-range electrostatics. PET-MAD's energies favour large dipoles more than r²SCAN's do, so it probably exaggerates differences between layers. The slab's free faces can set its gap. The melt's height is fixed by an assumed volume for each oxide, which the added thickness mostly repeats.", "note": "This is one small glass. Its step scatters from glass to glass by 0.6 to 1.2 V, depending on the layer, so only the mean of many is a prediction. A state's shares are of its weight inside VASP's PAW spheres, and another division would give other shares.", "zero_of_the_shifts": "The blank only adds HfO₂ to HfO₂, which should shift nothing, yet its vacuum step lies 0.21 ± 0.05 V from that of the stack with no layer, for an unknown cause. So the zero of these shifts is unsure by about that much, and those from the blank were mostly more negative than the measured ones. This layer's mean shift is negative from the blank and positive from the stack with no layer, so the calculation doesn't show which way it moves a threshold.", "threshold_shift_of_all_cells_V": {"mean": -0.132, "standard_error": 0.083, "cells": 128, "mean_from_the_stack_with_no_layer": 0.081}, "r2SCAN": {"vacuum_step_hafnia_less_silica_eV": 0.044, "slab_gap_eV": 3.728, "highest_filled_state_shares": {"O": 0.93, "Si": 0.0, "Hf": 0.07, "Gd": 0.0, "Sc": 0.0}, "lowest_empty_state_shares": {"O": 0.05, "Si": 0.01, "Hf": 0.02, "Gd": 0.91, "Sc": 0.0}, "threshold_shift_V": -2.0, "largest_force_left_eV_per_angstrom": 0.237, "dopants": {"Gd": {"effective_coordination_number": 4.76, "oxygen_bond_angstrom": 2.283, "share_of_its_oxygens_on_Si": 0.67, "share_of_its_oxygens_on_Hf": 0.56}, "Sc": {"effective_coordination_number": 4.24, "oxygen_bond_angstrom": 2.045, "share_of_its_oxygens_on_Si": 0.44, "share_of_its_oxygens_on_Hf": 0.67}}, "Si_O_Si_bridges": 41, "oxygens_on_one_Si": 14, "O_O_bonds": 0}, "structure_from_the_learned_potentials": {"cell_angstrom": [10.5, 10.5, 28.0], "elements": "O O O O O Si O Si O O O O Si O Si O Si O Si O O O O Si O Si Si Si O Si O O O Si O Si Si O Si Si O O Si O O Si O Si O O O O O O O Si Si O O O O Si O O O O O O Si O O Si O O O O Hf O Hf Hf Hf Hf O O O O O O O Hf O O O O O O Hf O Hf Hf O O O O O O Hf O O O O Hf O Hf O O O Hf O Hf O O O O Hf O O O O O Hf Hf Hf O O Hf Hf O O Hf O Hf Hf Hf O O O Gd O O O Sc Gd Sc", "tags": "1110100010101001100111111110100100011111110100100011001110100000010000101121112222212122212111212212111121221121212122222211221222121111121121121111111111", "positions_angstrom": [[6.981, 8.33, 11.754], [2.682, 7.373, 9.824], [5.135, 6.826, 10.928], [7.817, 4.798, 8.142], [1.036, 4.086, 11.924], [1.522, 1.25, 6.391], [5.402, 3.393, 7.885], [4.64, 0.647, 6.522], [2.226, 1.29, 18.979], [2.52, 8.545, 5.571], [3.875, 4.835, 9.871], [1.077, 5.396, 6.872], [5.618, 0.098, 9.5], [9.558, 6.74, 8.103], [8.636, 4.002, 6.985], [9.597, 0.997, 9.603], [3.603, 6.288, 10.599], [3.071, 0.876, 6.277], [10.462, 2.067, 8.744], [5.696, 8.962, 9.542], [1.27, 8.903, 13.392], [7.471, 6.843, 9.652], [2.359, 0.153, 15.041], [10.132, 5.038, 11.81], [0.59, 1.392, 12.182], [7.378, 10.264, 15.395], [7.99, 9.127, 12.714], [1.106, 8.886, 6.288], [9.037, 4.162, 12.552], [4.436, 5.568, 5.89], [0.708, 10.421, 5.828], [0.724, 2.882, 9.891], [4.964, 9.688, 5.888], [10.241, 6.297, 6.683], [1.336, 2.779, 5.785], [7.615, 3.355, 12.533], [3.952, 1.188, 12.03], [7.85, 2.192, 11.398], [2.683, 9.524, 13.928], [8.319, 0.878, 10.615], [4.59, 1.855, 13.313], [9.583, 5.341, 10.306], [2.011, 4.146, 6.418], [8.807, 10.167, 11.652], [1.316, 8.785, 7.915], [4.153, 4.334, 8.369], [2.905, 2.239, 11.306], [5.995, 3.208, 6.36], [0.04, 7.7, 5.905], [4.352, 5.691, 7.51], [0.214, 6.172, 12.785], [7.141, 9.934, 13.813], [7.597, 3.036, 6.255], [9.241, 5.176, 6.016], [2.475, 9.945, 9.878], [1.34, 2.571, 11.341], [6.364, 7.755, 10.389], [9.753, 3.099, 7.726], [9.041, 8.217, 13.458], [5.626, 4.54, 5.496], [3.855, 8.33, 7.81], [4.02, 8.399, 6.18], [4.667, 7.1, 5.444], [5.421, 1.825, 5.756], [1.115, 1.322, 7.936], [7.179, 0.49, 9.568], [2.792, 3.655, 7.771], [5.012, 0.698, 8.106], [2.661, 8.774, 8.832], [3.067, 4.83, 5.376], [3.815, 8.491, 14.349], [8.626, 5.834, 9.071], [5.791, 7.988, 18.973], [3.82, 1.828, 16.771], [2.232, 2.066, 22.623], [1.987, 4.005, 17.433], [3.742, 7.924, 18.592], [0.028, 7.913, 16.353], [7.481, 8.464, 22.196], [2.23, 5.877, 21.101], [0.481, 8.465, 22.199], [0.482, 3.213, 22.198], [7.482, 6.99, 20.808], [8.935, 0.361, 18.921], [0.48, 9.715, 20.614], [0.71, 0.945, 16.739], [0.482, 1.742, 20.808], [5.732, 7.318, 22.622], [0.482, 4.465, 20.616], [2.059, 4.962, 13.63], [9.229, 9.758, 22.569], [2.205, 6.608, 19.057], [1.944, 3.076, 14.321], [4.183, 9.436, 17.098], [9.23, 2.066, 22.622], [6.434, 4.404, 12.324], [3.982, 8.463, 22.199], [7.48, 1.741, 20.808], [5.743, 1.788, 17.324], [5.73, 5.877, 21.1], [3.06, 10.358, 12.501], [1.95, 9.03, 18.212], [5.729, 3.548, 15.994], [3.929, 4.776, 14.23], [2.231, 7.317, 22.624], [8.864, 5.516, 15.529], [5.73, 0.628, 21.098], [9.231, 7.316, 22.624], [6.014, 0.524, 18.842], [10.203, 5.762, 18.181], [3.979, 4.463, 20.617], [0.355, 7.665, 18.347], [7.48, 9.714, 20.612], [0.218, 4.587, 16.74], [3.979, 9.713, 20.615], [6.178, 0.767, 15.76], [2.228, 9.758, 22.572], [2.23, 0.628, 21.099], [0.481, 6.991, 20.809], [9.231, 0.629, 21.097], [5.731, 2.068, 22.623], [5.73, 4.509, 22.574], [7.67, 2.62, 17.299], [7.04, 8.976, 16.392], [7.481, 3.213, 22.199], [3.981, 1.741, 20.809], [1.09, 5.7, 15.197], [3.981, 6.99, 20.812], [7.479, 4.464, 20.615], [2.228, 4.508, 22.575], [5.136, 8.002, 15.8], [9.231, 5.878, 21.099], [7.32, 9.166, 18.639], [10.226, 3.07, 18.341], [7.598, 2.702, 14.002], [2.561, 0.21, 17.208], [1.498, 3.141, 19.063], [9.23, 4.507, 22.572], [8.996, 8.154, 18.806], [9.392, 1.468, 17.432], [5.731, 9.759, 22.572], [7.698, 3.783, 15.632], [9.992, 7.0, 14.745], [3.981, 3.213, 22.2], [8.847, 0.372, 15.671], [3.144, 5.991, 12.112], [6.032, 6.785, 14.486], [0.465, 1.468, 14.643], [9.75, 3.035, 15.742], [4.946, 0.702, 10.837], [4.256, 6.823, 17.027], [5.227, 5.795, 13.084], [0.999, 9.832, 11.473], [4.05, 2.868, 14.946]]}, "structure_after_r2SCAN": {"cell_angstrom": [10.5, 10.5, 28.0], "elements": "O O O O O Si O Si O O O O Si O Si O Si O Si O O O O Si O Si Si Si O Si O O O Si O Si Si O Si Si O O Si O O Si O Si O O O O O O O Si Si O O O O Si O O O O O O Si O O Si O O O O Hf O Hf Hf Hf Hf O O O O O O O Hf O O O O O O Hf O Hf Hf O O O O O O Hf O O O O Hf O Hf O O O Hf O Hf O O O O Hf O O O O O Hf Hf Hf O O Hf Hf O O Hf O Hf Hf Hf O O O Gd O O O Sc Gd Sc", "tags": "1110100010101001100111111110100100011111110100100011001110100000010000101121112222212122212111212212111121221121212122222211221222121111121121121111111111", "positions_angstrom": [[7.069, 8.29, 11.813], [2.676, 7.352, 9.757], [5.157, 6.96, 10.819], [7.817, 4.798, 8.142], [1.038, 4.123, 11.917], [1.522, 1.25, 6.391], [5.402, 3.393, 7.885], [4.64, 0.647, 6.522], [2.458, 1.638, 18.815], [2.52, 8.545, 5.571], [3.923, 4.858, 9.866], [1.077, 5.396, 6.872], [5.662, 0.202, 9.5], [9.558, 6.74, 8.103], [8.636, 4.002, 6.985], [9.578, 1.03, 9.575], [3.656, 6.335, 10.539], [3.071, 0.876, 6.277], [10.462, 2.067, 8.744], [5.917, 9.088, 9.534], [1.512, 8.77, 13.489], [7.514, 6.878, 9.643], [2.453, 0.224, 15.01], [10.21, 5.169, 11.772], [0.623, 1.406, 12.126], [7.553, 10.57, 15.308], [8.052, 9.265, 12.659], [1.106, 8.886, 6.288], [9.041, 4.478, 12.594], [4.436, 5.568, 5.89], [0.708, 10.421, 5.828], [0.73, 2.914, 9.863], [4.964, 9.688, 5.888], [10.241, 6.297, 6.683], [1.336, 2.779, 5.785], [7.648, 3.621, 12.483], [3.963, 1.274, 12.006], [7.996, 2.468, 11.355], [2.863, 9.589, 13.941], [8.298, 1.1, 10.581], [4.668, 1.97, 13.233], [9.627, 5.346, 10.258], [2.011, 4.146, 6.418], [8.668, 10.348, 11.563], [1.316, 8.785, 7.915], [4.153, 4.334, 8.369], [2.926, 2.309, 11.255], [5.995, 3.208, 6.36], [0.04, 7.7, 5.905], [4.352, 5.691, 7.51], [0.375, 6.356, 12.613], [7.222, 10.044, 13.79], [7.597, 3.036, 6.255], [9.241, 5.176, 6.016], [2.445, 9.906, 9.919], [1.356, 2.614, 11.31], [6.456, 7.829, 10.388], [9.753, 3.099, 7.726], [9.356, 8.552, 13.234], [5.626, 4.54, 5.496], [3.855, 8.33, 7.81], [4.02, 8.399, 6.18], [4.667, 7.1, 5.444], [5.421, 1.825, 5.756], [1.115, 1.322, 7.936], [7.132, 0.844, 9.523], [2.792, 3.655, 7.771], [5.012, 0.698, 8.106], [2.661, 8.774, 8.832], [3.067, 4.83, 5.376], [4.136, 8.673, 14.242], [8.626, 5.834, 9.071], [6.027, 8.287, 18.761], [4.031, 2.081, 16.628], [2.468, 2.418, 22.427], [2.122, 4.319, 17.254], [3.961, 8.229, 18.458], [0.291, 8.196, 16.255], [7.718, 8.816, 22.0], [2.466, 6.23, 20.904], [0.718, 8.817, 22.002], [0.718, 3.566, 22.002], [7.718, 7.343, 20.612], [9.145, 0.708, 18.734], [0.717, 10.068, 20.418], [0.907, 1.311, 16.665], [0.718, 2.094, 20.612], [5.969, 7.671, 22.426], [0.718, 4.818, 20.419], [2.188, 5.109, 13.545], [9.466, 10.11, 22.373], [2.431, 6.916, 18.883], [2.145, 3.236, 14.2], [4.378, 9.697, 16.935], [9.467, 2.418, 22.426], [6.454, 4.644, 12.202], [4.218, 8.816, 22.003], [7.717, 2.093, 20.612], [5.948, 2.162, 17.231], [5.967, 6.23, 20.904], [3.055, 10.458, 12.5], [2.177, 9.354, 18.125], [5.9, 3.88, 15.892], [4.049, 5.027, 14.16], [2.467, 7.669, 22.428], [9.126, 5.89, 15.414], [5.967, 0.98, 20.901], [9.468, 7.669, 22.427], [6.237, 0.858, 18.683], [10.395, 6.099, 18.117], [4.216, 4.816, 20.421], [0.595, 7.992, 18.256], [7.717, 10.067, 20.416], [0.329, 4.934, 16.642], [4.216, 10.066, 20.419], [6.395, 1.101, 15.692], [2.465, 10.111, 22.376], [2.467, 0.981, 20.902], [0.718, 7.344, 20.613], [9.468, 0.981, 20.901], [5.968, 2.42, 22.427], [5.967, 4.862, 22.378], [7.852, 3.006, 17.157], [7.276, 9.29, 16.317], [7.718, 3.565, 22.002], [4.218, 2.094, 20.613], [1.287, 5.954, 15.068], [4.217, 7.342, 20.616], [7.715, 4.817, 20.419], [2.465, 4.86, 22.379], [5.408, 8.25, 15.766], [9.468, 6.23, 20.903], [7.564, 9.471, 18.498], [10.39, 3.416, 18.181], [7.609, 2.994, 13.958], [2.757, 0.495, 17.097], [1.675, 3.464, 18.891], [9.467, 4.859, 22.375], [9.237, 8.49, 18.666], [9.553, 1.837, 17.271], [5.968, 10.111, 22.375], [7.854, 4.18, 15.506], [10.327, 7.347, 14.612], [4.218, 3.565, 22.003], [9.03, 0.698, 15.497], [3.204, 6.11, 12.049], [6.282, 6.926, 14.517], [0.593, 1.702, 14.551], [9.885, 3.378, 15.591], [4.928, 0.712, 10.828], [4.463, 7.084, 16.928], [5.343, 6.1, 13.065], [0.983, 9.736, 11.579], [4.25, 3.113, 14.853]]}, "run_times": ["melt and quench of 2 cells with the learned potential PET-MAD, 64 runs (154 atoms): 2,725 to 5,747 s each on 4 vCPUs (AMD EPYC, Intel Xeon).", "r²SCAN relaxation in VASP, 128 runs (154 atoms): 889 to 4,118 s each on 16 vCPUs (AMD EPYC, Intel Xeon).", "HSE06 single point in VASP, 4 runs (154 atoms): 1,072 to 1,148 s each on 16 vCPUs (AMD EPYC, Intel Xeon)."]}